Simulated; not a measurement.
{"formula": "Ti3O", "space_group": "P312", "property": "vacancy", "of": {"defect": "Ti vacancy", "site": ["Ti", "6l", 0.3334, 0.0052, 0.5787], "charge": 0}, "method": {"name": "r²SCAN supercell, relaxed in a fixed cell", "program": "dft", "known_error": "In 25 pure metals the vacancy's energy was 0.3 eV from the measured one on average and up to 1.1 eV off; no alloy or metallic compound was checked, and of magnetic compounds only two oxides, whose O vacancies were 0.3 and 0.9 eV too high."}, "notes": ["It is in a supercell of 96 atoms that repeats every 10.3 Å.", "In the compound the chemical potential of Ti is at most its element's, and wherever it is lower, the vacancy costs less by as much.", "An element's sites are numbered in the order in which the structure lists them.", "The remaining notes are on the crystal's structure and ground state.", "A real form can lie above another if it is made at high pressure or temperature. DFT can also misrank two forms, as r²SCAN puts rutile above anatase, and hcp Co above bcc."], "caution": "The crystal's structure or ground state is in some doubt; see the notes after the results.", "structure": {"cell": {"a": 5.131, "c": 14.221}, "sites": [["Ti", "6l", 0.0066, 0.3339, 0.9117], ["Ti", "6l", 0.3334, 0.0052, 0.5787], ["Ti", "6l", 0.3338, 0.0062, 0.2447], ["O", "1a", 0, 0, 0], ["O", "1c", "1/3", "2/3", 0], ["O", "2g", 0, 0, 0.3332], ["O", "2i", "2/3", "1/3", 0.3331]], "relaxed_in": "r²SCAN", "starting_structure": "a calculated one from the Materials Project"}, "values": {"formation_energy_with_its_atom_put_in_its_element_eV": 2.9, "the_same_with_no_atom_moved_eV": 3.18, "element_as": "ω-Ti (space group P6/mmm, lower in r²SCAN than its usual form)", "change_of_net_moment_muB": 0.2}, "ground_state": {"method": "r²SCAN", "program": "dft", "energy_above_hull_meV_per_atom": 10, "magnetic_order": "none"}, "notes_on_the_results": {"notes": ["Of the sites that DFT relaxed, the cheapest is Ti2.", "Relaxing moves the nearest atoms: 2 O by 0.09 Å outwards on average.", "A learned potential (PET-OMat) gave DFT its first guesses, and found no other low minimum by pushing the atoms around this vacancy. Also relaxed: Ti1, 0.05 eV higher (its largest move is Ti's 0.10 Å); Ti3, 0.05 eV higher (its largest move is Ti's 0.09 Å).", "The remaining notes are on the crystal's structure and ground state.", "The crystal lies 10 meV per atom above another structure of this formula, one from our own calculations in space group Cmmm."]}, "run_times": {"this_property": ["The learned potential PET-OMat, relaxations of a supercell with a vacancy (95 atoms, 3 defect positions): 31 s on 16 vCPUs (Intel Xeon).", "r²SCAN relaxation in a fixed cell, 7 runs (18 k-points): from 2.7 min (96 atoms, 4 steps) to 13 min (95 atoms, spin-polarised, 6 steps) on 16 vCPUs (AMD EPYC), summing to 54 min.", "r²SCAN single point, 10 runs: from 73 s (24 atoms, 576 k-points) to 11 min (95 atoms, 18 k-points, spin-polarised) on 16 vCPUs, summing to 83 min.", "r²SCAN single point (24 atoms, 72 k-points): 27 s on 4 vCPUs (AMD EPYC).", "r²SCAN single point, 3 runs (95 atoms, 144 k-points, spin-polarised): 20 to 23 min each on 32 vCPUs (AMD EPYC), summing to 64 min.", "Together these used 71 vCPU-hours.", "Its runs, timed or not, include those on the perfect crystal, but not any shared ones behind its element's energy."]}}